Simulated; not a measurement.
{"formula": "ZnSeO3", "space_group": "C2/m", "property": "effective masses", "method": {"name": "r²SCAN+rVV10 without spin–orbit coupling or phonons, as the bare bands' conductivity masses, averaged over each edge's carriers at 300 K", "program": "The DFT code and BoltzTraP2 26.3.1", "known_error": "In our tests against HSE06 with spin–orbit coupling, r²SCAN's mean masses were 8% off for the electrons of 12 semiconductors and 13% off for the holes of nine, which were mostly too light."}, "notes": ["The layers lie in the ab plane.", "A carrier's mass is the harmonic mean over directions.", "The distance to the next band is the least at one k-point, among the states within 0.1 eV of the edge.", "Coordinates of k are in the reciprocal axes of the conventional cell.", "The remaining notes are on the crystal's structure and ground state.", "The gap in r²SCAN+rVV10 is typically 20 to 30% too narrow, by our tests."], "caution": "The crystal's structure or ground state is in some doubt; see the notes after the results.", "values": {"electron_mass_mₑ": 0.71, "electron_masses_by_direction_mₑ": {"along [10−1]": 0.34, "along b": 1.4, "at 19° from [101]": 1.9}, "electron_mass_within_layers_mₑ": 0.78, "electron_density_of_states_mass_mₑ": 0.95, "effective_density_of_conduction_states_at_300_K_per_cm3": 2.3e+19, "conduction_bottom_at": "zone-boundary point k = (0, 1, 0)", "distance_to_the_next_conduction_band_eV": 0.8, "hole_mass_mₑ": 2.1, "hole_masses_by_direction_mₑ": {"at 21° from [101]": 1.6, "at 3° from [10−1]": 2.1, "along b": 2.7}, "hole_mass_within_layers_mₑ": 2.2, "hole_density_of_states_mass_mₑ": 3.2, "effective_density_of_valence_states_at_300_K_per_cm3": 1.4e+20, "valence_top_at": "near k = (0.66, 0, −0.2)", "distance_to_the_next_valence_band_eV": 0.54}, "structure": {"cell": {"a": 4.991, "b": 8.565, "c": 6.724, "beta": 109.39}, "sites": [["Zn", "4g", 0, 0.1675, 0], ["Se", "4i", 0.3646, 0, 0.7006], ["O", "4i", 0.1041, 0, 0.8149], ["O", "8j", 0.0725, 0.3422, 0.8106]], "relaxed_in": "r²SCAN+rVV10", "starting_structure": "a calculated one from the Alexandria database"}, "ground_state": {"method": "r²SCAN+rVV10", "program": "dft", "energy_above_hull_meV_per_atom": 52, "magnetic_order": "none"}, "notes_on_the_results": {"notes": ["The remaining notes are on the crystal's structure and ground state.", "The crystal lies 52 meV per atom above another structure of this formula, a measured one (COD 9017370) in space group Pbca."]}, "run_times": {"this_property": ["r²SCAN+rVV10 single point with band energies, 5 runs (10 atoms, 81 k-points): from 5 s (bands at 113 k-points) to 12 s (bands at 261 k-points) on 16 vCPUs, summing to 41 s.", "r²SCAN+rVV10 single point with band energies (10 atoms, 81 k-points, bands at 1 k-point): 8 s on 4 vCPUs (AMD EPYC).", "BoltzTraP2, band interpolation and Boltzmann transport (10 atoms, 2 bands, 619 irreducible k-points): 6 s on 4 vCPUs (Intel Xeon).", "Together these used 12 vCPU-minutes."]}}